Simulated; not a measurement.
{"formula": "Ba2MgAu3Ga4", "space_group": "P-4m2", "property": "Mössbauer parameters", "of": {"nucleus": "197Au"}, "method": {"name": "r²SCAN", "program": "dft", "known_error": "Those of linear gold(I) were 11 to 38% too small, and those of square-planar gold(III) up to 1.9 mm/s off, most of all where the measured one is near zero."}, "notes": ["Spin–orbit coupling is left out, which can move the gradients at and beside Au. In our tests it moved some heavy elements' by next to nothing, and Bi's in Bi₂Se₃ by over half.", "The line was fitted to shifts from −1.47 to +2.45 mm/s, so one outside that range may be further off."], "structure": {"cell": {"a": 4.602, "c": 10.991}, "sites": [["Ba", "2g", 0, 0.5, 0.2568], ["Mg", "1a", 0, 0, 0], ["Au", "1b", 0.5, 0.5, 0], ["Au", "2g", 0, 0.5, 0.6213], ["Ga", "1c", 0.5, 0.5, 0.5], ["Ga", "1d", 0, 0, 0.5], ["Ga", "2g", 0, 0.5, 0.8642]], "relaxed_in": "r²SCAN", "starting_structure": "a calculated one from the Alexandria database"}, "values": {"sites": {"Au1": {"isomer_shift_mm_per_s": null, "quadrupole_splitting_mm_per_s": 0.85, "Vzz_1e21_V_per_m2": 8.0, "asymmetry": 0, "Vzz_axis": "along c"}, "Au2": {"isomer_shift_mm_per_s": null, "quadrupole_splitting_mm_per_s": 0.22, "Vzz_1e21_V_per_m2": 2.03, "asymmetry": 0.23, "Vzz_axis": "at right angles to c"}}}, "ground_state": {"method": "r²SCAN", "program": "dft", "energy_above_hull_meV_per_atom": 80, "magnetic_order": "none"}, "notes_on_the_results": {"notes": ["The parameters are for atoms at rest. Velocities are for the γ ray of 77.3 keV. The splitting has the sign of eQVzz, for the ground level's tabulated quadrupole moment Q of +547 mb (Stone, IAEA, INDC(NDS)-0833, 2021). A site's number counts its element's sites in the structure's order.", "At Au1 the isomer shift comes out as +3.47 mm/s.", "At Au2 the isomer shift comes out as +4.66 mm/s.", "By Löwdin's projections in the DFT code, Au1's d orbitals hold 9.63 electrons, and dxy + dx²−y² − (dxz + dyz)/2 − dz² is +0.01, with z along the axis of Vzz; Au2's d orbitals hold 9.56 electrons, and dxy + dx²−y² − (dxz + dyz)/2 − dz² is +0.01, with z along the axis of Vzz. These counts move charge from anions to cations, so they compare only between sites with like neighbours, and to about 0.03 electron. A positive imbalance makes Vzz more positive, but uneven p orbitals, which aren't counted, often outweigh it.", "The isomer shift is against a source in Pt, from the density at the nucleus by a straight line that is fitted to the measured shifts of 12 sites. It misses those by nearly a fifth of their range, so the shift isn't given as a value."]}, "run_times": {"this_property": ["r²SCAN single point with electric field gradients (10 atoms, 1,620 k-points): 82 s on 4 vCPUs (Intel Xeon).", "r²SCAN single point with electric field gradients on a coarser k-mesh as a check (10 atoms, 784 k-points): 67 s on 4 vCPUs (Intel Xeon).", "r²SCAN single point (10 atoms, 384 k-points): 45 s on 4 vCPUs (AMD EPYC).", "Together these used 13 vCPU-minutes."]}}